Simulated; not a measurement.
{"formula": "SrCoRuO5", "space_group": "C2/c", "property": "effective masses", "method": {"name": "r²SCAN+U without spin–orbit coupling or phonons, as the bare bands' conductivity masses, averaged over each edge's carriers at 300 K", "program": "The DFT code and BoltzTraP2 26.3.1", "known_error": "We have no test on magnets, whose masses depend strongly on the functional and the U."}, "notes": ["A carrier's mass is the harmonic mean over directions.", "The distance to the next band is the least at one k-point, among the states within 0.1 eV of the edge.", "A density-of-states mass is that of one band with both spins which would hold as many carriers.", "The moments are held in their order, which a real crystal may have lost at 300 K. Another order, even of nearly the same energy, can halve or double a heavy mass.", "Values are capped at 50 mₑ. A heavier mass is only rough, and the interpolation's noise can make it far too light.", "These masses can depend strongly on the U, and with the same U two codes differed by a quarter in one of our tests. Real carriers in such a crystal may hop as small polarons, which are left out.", "Coordinates of k are in the reciprocal axes of the conventional cell.", "The remaining notes are on the crystal's structure and ground state.", "r²SCAN+U can choose the wrong magnetic order, or give one to a crystal that really has none."], "caution": "Some of these results are doubtful; see the notes after them.", "values": {"electron_mass_mₑ": 1.3, "electron_masses_by_direction_mₑ": {"along c": 0.64, "normal to the bc plane": 2.1, "along b": 4.6}, "electron_density_of_states_mass_mₑ": 0.99, "effective_density_of_conduction_states_at_300_K_per_cm3": 2.5e+19, "conduction_bottom_at": "Γ", "distance_to_the_next_conduction_band_of_its_spin_eV": 0.11, "distance_to_the_conduction_bottom_of_the_other_spin_eV": 0.38, "hole_mass_mₑ": 2.1, "hole_masses_by_direction_mₑ": {"along c": 0.72, "along b": 40, "normal to the bc plane": "over 50"}, "hole_density_of_states_mass_mₑ": 4.9, "effective_density_of_valence_states_at_300_K_per_cm3": 2.7e+20, "valence_top_at": "zone-boundary point k = (0, 1, 0)", "distance_to_the_next_valence_band_of_its_spin_eV": 0.3, "distance_to_the_valence_top_of_the_other_spin_eV": 0.73}, "structure": {"cell": {"a": 6.588, "b": 9.244, "c": 7.278, "beta": 111.84}, "sites": [["Sr", "4e", 0, 0.3326, 0.25], ["Co", "4e", 0, 0.6835, 0.25], ["Ru", "4a", 0, 0, 0], ["O", "4e", 0, 0.0677, 0.25], ["O", "8f", 0.094, 0.1935, 0.598], ["O", "8f", 0.1954, 0.4408, 0.9267]], "relaxed_in": "r²SCAN+U (U = 2.3 eV on Co)", "starting_structure": "a calculated one from the Alexandria database"}, "ground_state": {"method": "r²SCAN+U", "program": "dft", "energy_above_hull_meV_per_atom": 37, "magnetic_order": "ferrimagnetic"}, "notes_on_the_results": {"notes": ["Holes, whose edge lies at the zone-boundary point k = (0, 1, 0): 0.72 mₑ along c, 39.9 along b and 56 normal to the bc plane, with a harmonic mean of 2.11. Their density-of-states mass, that of one band with both spins which would hold as many carriers as all their valleys do, is 4.92 mₑ. At the edge's own wavevector, the next band of its spin lies 0.52 eV lower. Among the states within 0.1 eV of the edge, that vertical distance falls to about 0.30 eV. The other spin's edge lies about 0.73 eV lower.", "The gap of these bands, 0.35 eV, is well under HSE06's, 1.59, but HSE06 can overstate the gaps of such compounds, so either may be the nearer.", "The real crystal may be a metal, without these band edges.", "The remaining notes are on the crystal's structure and ground state.", "The crystal has moments on Ru, which has no U, and in our tests on such compounds the gap in r²SCAN+U was typically a third of HSE06's.", "The ground state leaves out spin–orbit coupling, which is strong on Ru, and can change or remove the moments, and with them the order and any gap."]}, "run_times": {"this_property": ["r²SCAN+U single point with band energies, 5 runs (16 atoms, 192 k-points, spin-polarised): from 19 s (bands at 88 k-points) to 44 s (bands at 264 k-points) on 16 vCPUs (AMD EPYC), summing to 2.9 min.", "BoltzTraP2, band interpolation and Boltzmann transport (16 atoms, 6 bands, 602 irreducible k-points): 8 s on 4 vCPUs (AMD EPYC).", "Together these used 47 vCPU-minutes."]}}